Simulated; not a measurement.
{"formula": "AgTeSe3", "space_group": "C2/m", "property": "optical response and colour of a metal", "method": {"name": "r²SCAN+rVV10", "program": "dft", "known_error": "In our tests on 21 metals, its reflectance near 633 nm missed the measured one by 4 percentage points in the median, but by 19 to 28 in copper, TiN and AuAl₂, and in an earlier test by 38 in VN."}, "notes": ["The spectrum is that of independent particles, without local fields or spin–orbit coupling. The free electrons' damping isn't calculated, but taken as 0.1 eV. The transitions between bands are smeared by 0.1 eV, and their lifetimes, which would smooth peaks and dips, are left out.", "A reflectance is a flat surface's at normal incidence, and the colour is that of its mirror reflection in daylight. They and ε are means over polarisations. The film is free-standing and has that mean ε, and the sunlight is AM1.5G. The sphere is far smaller than the wavelength, and a value for a range is a mean over photon energy.", "r²SCAN+rVV10 puts the filled d bands of Ag too high, so any transitions from them begin too low, in a true metal by some tenths of an eV. Local fields would change ε most for light polarised perpendicular to its layers.", "The remaining notes are on the crystal's structure and ground state.", "r²SCAN+rVV10 puts Cu's and Ag's filled d levels too high, so such a compound's gap is typically 0.6 to 1.1 eV too narrow, and can close."], "caution": "Some of these results are doubtful; see the notes after them.", "structure": {"cell": {"a": 15.283, "b": 3.945, "c": 9.763, "beta": 120.17}, "sites": [["Ag", "4i", 0.1723, 0, 0.0653], ["Te", "4i", 0.134, 0, 0.5101], ["Se", "4i", 0.3438, 0, 0.687], ["Se", "4i", 0.3596, 0, 0.2853], ["Se", "4i", 0.4618, 0, 0.0834]], "relaxed_in": "r²SCAN+rVV10", "starting_structure": "a calculated one from the Alexandria database"}, "values": {"unscreened_plasma_energy_of_free_electrons_eV": null, "polarisation_of_plasmon_and_onset": "none, as they are those of the mean ε", "lowest_plasmon_eV": null, "interband_onset_eV": null, "reflectance_percent": {"450 nm": 59, "550 nm": 58, "633 nm": 56, "650 nm": 56}, "permittivity_at_633_nm": {"ε1": 18, "ε2": 31}, "interband_ε2": {"0.5 eV": 1.3, "0.75 eV": 2.0, "1 eV": 6.0, "1.25 eV": 9.2, "1.5 eV": 16, "2 eV": 31, "3 eV": 22, "5 eV": 3.9}, "colour_CIELAB": {"L*": 81, "a*": -1, "b*": -1, "C*": 1}, "sunlight_absorbed_by_an_opaque_piece_percent": 47, "daylight_through_a_10_nm_film_percent": 13, "width_of_hyperbolic_range_eV": 0.0, "absorption_of_a_small_sphere_in_water_um2_per_um3": {"400 to 700 nm": 8.8, "700 to 1350 nm": 1.4}, "mean_interband_ε2_from_800_to_2500_nm": 6.8}, "ground_state": {"method": "r²SCAN+rVV10", "program": "dft", "energy_above_hull_meV_per_atom": 76, "magnetic_order": "none"}, "notes_on_the_results": {"notes": ["In this method it is a semimetal, whose few free carriers depend on how the Fermi level is smeared. Their plasma energy comes out about 0.7 eV (1.0 along b, 0.7 at 27° from c and 0.4 at 57° from a), which is too rough to count as a value, and the plasmon gets none either.", "Up to 8 eV, the mean ε₂ of the transitions between bands has a local peak of 31 at 2.0 eV. It is already over 1 at 0.3 eV, the lowest energy that is looked at, so no onset is given.", "At 633 nm, by axis, ε is 11 + 45i at 53° from a, 20 + 24i along b and 22 + 25i at 23° from c. Depending on the polarisation, the reflectance runs from 52 to 64%, a contrast of 12 points.", "The absorption of a small sphere of it in water has no strong, clear peak between 0.5 and 5 eV, but rises to 104 μm² per μm³ by 5 eV. The sphere's plasmon needs ε₁ near −3.5 and a small ε₂.", "From 5.38 eV to 6.90 eV, ε₁ is negative for one polarisation and positive for another, and that is the widest of several such stretches. But to count as hyperbolic it has to be larger in size than ε₂ in both, and no such range is 0.05 eV wide. Within that stretch it comes nearest at 6.33 eV, where ε is −0.68 + 2.5i at 19° from c and 0.92 + 3.3i along b.", "The remaining notes are on the crystal's structure and ground state.", "The crystal's relaxation began in space group P-1 with 10 atoms in the primitive cell, and ended within 0.03 Å of the higher symmetry of space group C2/m."]}, "run_times": {"this_property": ["r²SCAN+rVV10 single point with independent-particle optics (10 atoms, 240 k-points, 71 empty bands): 38 min on 16 vCPUs (AMD EPYC)."]}}